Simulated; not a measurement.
{"formula": "ZnSb2O(PO4)2", "space_group": "P2_12_12_1", "property": "effective masses", "method": {"name": "r²SCAN without spin–orbit coupling or phonons, as the bare bands' conductivity masses, averaged over each edge's carriers at 300 K", "program": "The DFT code and BoltzTraP2 26.3.1"}, "notes": ["A carrier's mass is the harmonic mean over directions.", "The distance to the next band is the least at one k-point, among the states within 0.1 eV of the edge.", "Spin–orbit coupling on its heavy atoms can change the masses markedly.", "Coordinates of k are in the reciprocal axes of the conventional cell.", "The remaining notes are on the crystal's structure and ground state.", "The gap in r²SCAN is typically 20 to 30% too narrow, by our tests."], "caution": "Some of these results are doubtful; see the notes after them.", "structure": {"cell": {"a": 6.509, "b": 6.843, "c": 18.479}, "sites": [["Zn", "4a", 0.0952, 0.0378, 0.0228], ["Sb", "4a", 0.0327, 0.6833, 0.1482], ["Sb", "4a", -0.0768, 0.455, 0.8318], ["P", "4a", 0.1161, 0.49, -0.0034], ["P", "4a", 0.0262, 0.9312, 0.8417], ["O", "4a", 0.0757, 0.7093, 0.8331], ["O", "4a", 0.1138, 0.3189, 0.0486], ["O", "4a", 0.1088, 0.6845, 0.0437], ["O", "4a", 0.0898, 0.0037, 0.9152], ["O", "4a", -0.1429, 0.4483, 0.3485], ["O", "4a", 0.2075, 0.4579, 0.6753], ["O", "4a", 0.0851, -0.0059, 0.5492], ["O", "4a", 0.3591, -0.0376, 0.2808], ["O", "4a", 0.3023, 0.5034, 0.9475]], "relaxed_in": "r²SCAN", "starting_structure": "a calculated one from the Materials Project"}, "values": {"electron_mass_mₑ": 6.2, "electron_masses_by_direction_mₑ": {"along a": 3.6, "along b": 7.1, "along c": 16}, "electron_density_of_states_mass_mₑ": 8.9, "effective_density_of_conduction_states_at_300_K_per_cm3": 6.7e+20, "conduction_bottom_at": "near k = (0.44, 0.42, 0)", "distance_to_the_next_conduction_band_eV": 0.0, "hole_mass_mₑ": 3.2, "hole_masses_by_direction_mₑ": {"along b": 2.1, "along a": 2.3, "along c": 21}, "hole_density_of_states_mass_mₑ": 5.8, "effective_density_of_valence_states_at_300_K_per_cm3": 3.5e+20, "valence_top_at": "near k = (0.44, 0.42, 0)", "distance_to_the_next_valence_band_eV": 0.0}, "ground_state": {"method": "r²SCAN", "program": "dft", "energy_above_hull_meV_per_atom": 43, "magnetic_order": "none"}, "notes_on_the_results": {"notes": ["The remaining notes are on the crystal's structure and ground state.", "The crystal's relaxation moved far from the starting structure."], "on_the_method": {"known_error": "We have no test on bands as narrow as its electrons' and holes', whose masses depend strongly on the functional, and whose real carriers often hop as small polarons."}}, "run_times": {"this_property": ["r²SCAN single point with band energies, 6 runs (56 atoms, 12 k-points): from 9 s (bands at 2 k-points) to 6.4 min (bands at 320 k-points) on 16 vCPUs, summing to 16 min.", "BoltzTraP2, band interpolation and Boltzmann transport (56 atoms, 12 bands, 240 irreducible k-points): 3 s on 4 vCPUs (Intel Xeon).", "Together these used 4.4 vCPU-hours."]}}